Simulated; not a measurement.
{"formula": "Y2AgIn3", "space_group": "P3m1", "property": "optical response and colour of a metal", "method": {"name": "r²SCAN", "program": "dft", "known_error": "In our tests on 21 metals, its reflectance near 633 nm missed the measured one by 4 percentage points in the median, but by 19 to 28 in copper, TiN and AuAl₂, and in an earlier test by 38 in VN."}, "notes": ["The spectrum is that of independent particles, without local fields or spin–orbit coupling. The free electrons' damping isn't calculated, but taken as 0.1 eV. The transitions between bands are smeared by 0.1 eV, and their lifetimes, which would smooth peaks and dips, are left out.", "A reflectance is a flat surface's at normal incidence, and the colour is that of its mirror reflection in daylight. They and ε are means over polarisations. The film is free-standing and has that mean ε, and the sunlight is AM1.5G. The sphere is far smaller than the wavelength, and a value for a range is a mean over photon energy.", "The lowest plasmon is taken as the first energy at which ε₁ rises through zero with an ε₂ under 2, or under 5 if that zero is sharp. The strongest peak of energy loss can lie far higher. Over 8 eV ε₁ often grazes zero, so the plasmon can be many eV wide, and another zero could have counted. Its energy hasn't been tested against measurement."], "values": {"unscreened_plasma_energy_of_free_electrons_eV": 2.21, "least_unscreened_plasma_energy_over_polarisations_eV": 1.48, "polarisation_of_plasmon_and_onset": "across c", "lowest_plasmon_eV": 12.03, "interband_onset_eV": null, "reflectance_percent": {"450 nm": 51, "550 nm": 54, "633 nm": 58, "650 nm": 59}, "permittivity_at_633_nm": {"ε1": 2.1, "ε2": 28}, "interband_ε2": {"0.5 eV": 7.1, "0.75 eV": 13, "1 eV": 25, "1.25 eV": 32, "1.5 eV": 27, "2 eV": 26, "3 eV": 16, "5 eV": 7.1}, "colour_CIELAB": {"L*": 79, "a*": 2, "b*": 3, "C*": 4}, "sunlight_absorbed_by_an_opaque_piece_percent": 46, "daylight_through_a_10_nm_film_percent": 20, "width_of_hyperbolic_range_eV": 0.02, "absorption_of_a_small_sphere_in_water_um2_per_um3": {"400 to 700 nm": 13, "700 to 1350 nm": 3.4}, "mean_interband_ε2_from_800_to_2500_nm": 22}, "structure": {"cell": {"a": 4.781, "c": 7.524}, "sites": [["Y", "1a", 0, 0, 0], ["Y", "1a", 0, 0, 0.4679], ["Ag", "1b", "1/3", "2/3", 0.1859], ["In", "1b", "1/3", "2/3", 0.7885], ["In", "1c", "2/3", "1/3", 0.256], ["In", "1c", "2/3", "1/3", 0.6756]], "relaxed_in": "r²SCAN", "starting_structure": "a guess, made by putting other elements into another crystal's structure, and relaxing or resizing it with learned potentials"}, "ground_state": {"method": "r²SCAN", "program": "dft", "energy_above_hull_meV_per_atom": 0, "magnetic_order": "none"}, "notes_on_the_results": {"notes": ["The free electrons' plasma energy is 2.21 eV (2.5 across c and 1.5 along c). The plasmon is given for light polarised across c, where the crystal conducts best. That polarisation's ε₁ first rises through zero at 0.42 eV, but with an ε₂ of 16 that is too damped to count as a plasmon. The lowest zero that is sharp, or has little loss, is the plasmon at 12.03 eV.", "Up to 8 eV, the mean ε₂ of the transitions between bands has local peaks of 32 at 1.3 eV and 32 at 1.8 eV. For light polarised across c, the ε₂ of the transitions between bands is already over 1 at 0.3 eV, the lowest energy that is looked at, so no onset is given. A clear window, in which it stays under 1 just above the plasmon, is looked for only where the plasmon lies under 5 eV.", "At 633 nm, by axis, ε is 6.6 + 27i across c and −6.8 + 29i along c. Depending on the polarisation, it reflects 55% across c and 64% along c, a contrast of 8 points by the unrounded values.", "The absorption of a small sphere of it in water has no strong, clear peak between 0.5 and 5 eV, but rises to 72 μm² per μm³ by 5 eV. The sphere's plasmon needs ε₁ near −3.5 and a small ε₂.", "From 1.82 eV to 3.37 eV, ε₁ is negative for one polarisation and positive for another, and that is the widest of several such stretches. But to count as hyperbolic it has to be larger in size than ε₂ in both, and no such range is 0.05 eV wide. Within that stretch it comes nearest at 1.96 eV, where ε is 6.5 + 27i across c and −6.8 + 29i along c."]}, "run_times": {"this_property": ["r²SCAN single point with independent-particle optics (6 atoms, 450 k-points, 52 empty bands, k·p interpolation between the k-points): 5.9 min on 4 vCPUs (AMD EPYC)."]}}